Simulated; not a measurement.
{"series": "Permittivity and gap: rock-salt MgO with n times 2 Sc for Mg and 1 Mg vacancy, in the lowest arrangement found, stress-free", "what_changes": "the share", "about": "These values are gathered from the members' own records, and the series may have further members that aren't given here. A pair of members is compared in the methods that have both. The methods disagree on it if two put it in opposite orders, each by more than any stated margin, and it's otherwise too close to tell if one is within that margin. Signs are counted likewise. A percentage is null where the mean size is within the margin. Agreement between methods doesn't show that they're right.", "quantities": [{"quantity": "1000 over the mean static permittivity", "methods_and_checks": [{"for": ["n = 0"], "about": "DFT in VASP at 0 K, in small ordered cells, from structures that the learned potential PET-MAD proposed. Each functional has its own relaxations. Of the checks against measurements that bear on such cells, r²SCAN+rVV10 passed 2 and missed none, as the members' records say. Measured films of about Mg₁₃Be₃O₁₆ have a permittivity of 18 (Lee and others), nearly twice MgO's, which this method misses: r²SCAN+rVV10 gives about 9.6, against MgO's 9.5."}, {"for": ["n = 1 in 16 formula units, Mg₁₃Sc₂O₁₆", "n = 2 in 16 formula units, Mg₁₀Sc₄O₁₆"], "about": "DFT in VASP at 0 K, in small ordered cells, from structures that the learned potential PET-MAD proposed. Each functional has its own relaxations. Of the checks against measurements that bear on such cells, r²SCAN+rVV10 passed 2 and missed 1, as the members' records say. It missed the check of changes with doping and alloying. A doped cell is one arrangement in one shape of cell, either of which can decide the sign of a change. Measured films of about Mg₁₃Be₃O₁₆ have a permittivity of 18 (Lee and others), nearly twice MgO's, which this method misses: r²SCAN+rVV10 gives about 9.6, against MgO's 9.5."}], "members": [{"member": "n = 0", "r²SCAN+rVV10": 105.7, "PBEsol": 99.1, "LDA": 106.3}, {"member": "n = 1 in 16 formula units, Mg₁₃Sc₂O₁₆", "r²SCAN+rVV10": 88.6, "PBEsol": 83.0, "LDA": 88.7}, {"member": "n = 2 in 16 formula units, Mg₁₀Sc₄O₁₆", "note": "As the cell repeats, its added Sc atoms form endless rows of sites under 4 Å apart.", "r²SCAN+rVV10": 77.0, "PBEsol": 71.8, "LDA": 77.0}], "agreement": {"margin": 0.8, "all methods": {"on_each_member's_sign": {"agree": 3, "disagree": 0}, "on_each_pair's_order": {"agree": 3, "disagree": 0}}, "PBEsol against r²SCAN+rVV10": {"on_each_member's_sign": {"agree": 3, "disagree": 0}, "on_each_pair's_order": {"agree": 3, "disagree": 0}, "mean_difference": -5.8, "mean_absolute_difference_as_percent_of_the_mean_size": 6.4, "mean_absolute_difference_in_changes_between_members_as_percent_of_their_mean_size": 4.9}, "LDA against r²SCAN+rVV10": {"on_each_member's_sign": {"agree": 3, "disagree": 0}, "on_each_pair's_order": {"agree": 3, "disagree": 0}, "mean_difference": 0.233, "mean_absolute_difference_as_percent_of_the_mean_size": 0.3, "mean_absolute_difference_in_changes_between_members_as_percent_of_their_mean_size": 2.1}}}, {"quantity": "the permittivity between fields of ±1 MV/cm along the most polarisable axis", "methods_and_checks": [{"for": ["n = 0"], "about": "DFT in VASP at 0 K, in small ordered cells, from structures that the learned potential PET-MAD proposed. Each functional has its own relaxations. For such cells it has no check against measurements."}, {"for": ["n = 1 in 16 formula units, Mg₁₃Sc₂O₁₆", "n = 2 in 16 formula units, Mg₁₀Sc₄O₁₆"], "about": "DFT in VASP at 0 K, in small ordered cells, from structures that the learned potential PET-MAD proposed. Each functional has its own relaxations. For such cells it has no check against measurements. A doped cell is one arrangement in one shape of cell, either of which can decide the sign of a change."}], "members": [{"member": "n = 0", "r²SCAN+rVV10": 9.47, "PBEsol": 10.1, "LDA": 9.4}, {"member": "n = 1 in 16 formula units, Mg₁₃Sc₂O₁₆", "r²SCAN+rVV10": 11.7, "PBEsol": 12.4, "LDA": 11.6}, {"member": "n = 2 in 16 formula units, Mg₁₀Sc₄O₁₆", "note": "As the cell repeats, its added Sc atoms form endless rows of sites under 4 Å apart.", "r²SCAN+rVV10": 13.0, "PBEsol": 13.9, "LDA": 13.0}], "agreement": {"margin": 0.4, "all methods": {"on_each_member's_sign": {"agree": 3, "disagree": 0}, "on_each_pair's_order": {"agree": 3, "disagree": 0}}, "PBEsol against r²SCAN+rVV10": {"on_each_member's_sign": {"agree": 3, "disagree": 0}, "on_each_pair's_order": {"agree": 3, "disagree": 0}, "mean_difference": 0.743, "mean_absolute_difference_as_percent_of_the_mean_size": 6.5, "mean_absolute_difference_in_changes_between_members_as_percent_of_their_mean_size": 7.6}, "LDA against r²SCAN+rVV10": {"on_each_member's_sign": {"agree": 3, "disagree": 0}, "on_each_pair's_order": {"agree": 3, "disagree": 0}, "mean_difference": -0.0567, "mean_absolute_difference_as_percent_of_the_mean_size": 0.5, "mean_absolute_difference_in_changes_between_members_as_percent_of_their_mean_size": 2.8}}}, {"quantity": "the gap, in eV", "methods_and_checks": [{"for": ["n = 0"], "about": "DFT in VASP at 0 K, in small ordered cells, from structures that the learned potential PET-MAD proposed. Each functional has its own relaxations, but for the hybrids and any G₀W₀, which are on the r²SCAN+rVV10 structures. Of the checks against measurements that bear on such cells, HSE06 passed 1 and missed none, as the members' records say."}, {"for": ["n = 1 in 16 formula units, Mg₁₃Sc₂O₁₆", "n = 2 in 16 formula units, Mg₁₀Sc₄O₁₆"], "about": "DFT in VASP at 0 K, in small ordered cells, from structures that the learned potential PET-MAD proposed. Each functional has its own relaxations, but for the hybrids and any G₀W₀, which are on the r²SCAN+rVV10 structures. Of the checks against measurements that bear on such cells, HSE06 passed 1 and missed none, as the members' records say. A doped cell is one arrangement in one shape of cell, either of which can decide the sign of a change."}], "members": [{"member": "n = 0", "r²SCAN+rVV10": 5.75, "PBEsol": 4.65, "LDA": 5.04, "HSE06": 6.66, "dielectric-dependent hybrid": 8.11, "G₀W₀": 7.8}, {"member": "n = 1 in 16 formula units, Mg₁₃Sc₂O₁₆", "r²SCAN+rVV10": 5.33, "PBEsol": 4.59, "LDA": 4.74, "HSE06": 6.55, "dielectric-dependent hybrid": 7.73}, {"member": "n = 2 in 16 formula units, Mg₁₀Sc₄O₁₆", "note": "As the cell repeats, its added Sc atoms form endless rows of sites under 4 Å apart.", "r²SCAN+rVV10": 4.93, "PBEsol": 4.37, "LDA": 4.35, "HSE06": 6.26, "dielectric-dependent hybrid": 7.26}], "agreement": {"margin": 0.02, "all methods": {"on_each_member's_sign": {"agree": 3, "disagree": 0}, "on_each_pair's_order": {"agree": 3, "disagree": 0}}, "PBEsol against r²SCAN+rVV10": {"on_each_member's_sign": {"agree": 3, "disagree": 0}, "on_each_pair's_order": {"agree": 3, "disagree": 0}, "mean_difference": -0.8, "mean_absolute_difference_as_percent_of_the_mean_size": 15.0, "mean_absolute_difference_in_changes_between_members_as_percent_of_their_mean_size": 65.9}, "LDA against r²SCAN+rVV10": {"on_each_member's_sign": {"agree": 3, "disagree": 0}, "on_each_pair's_order": {"agree": 3, "disagree": 0}, "mean_difference": -0.627, "mean_absolute_difference_as_percent_of_the_mean_size": 11.7, "mean_absolute_difference_in_changes_between_members_as_percent_of_their_mean_size": 15.9}, "HSE06 against r²SCAN+rVV10": {"on_each_member's_sign": {"agree": 3, "disagree": 0}, "on_each_pair's_order": {"agree": 3, "disagree": 0}, "mean_difference": 1.15, "mean_absolute_difference_as_percent_of_the_mean_size": 21.6, "mean_absolute_difference_in_changes_between_members_as_percent_of_their_mean_size": 51.2}, "dielectric-dependent hybrid against r²SCAN+rVV10": {"on_each_member's_sign": {"agree": 3, "disagree": 0}, "on_each_pair's_order": {"agree": 3, "disagree": 0}, "mean_difference": 2.36, "mean_absolute_difference_as_percent_of_the_mean_size": 44.3, "mean_absolute_difference_in_changes_between_members_as_percent_of_their_mean_size": 8.5}}}]}